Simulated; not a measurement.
{"formula": "Sr2PdPt3Al4", "space_group": "P-4m2", "property": "Bader charges", "method": {"name": "r²SCAN, with Bader's analysis of the density", "program": "our DFT code", "known_error": "In our tests on over 100 crystals, our DFT code's and VASP's mean charges of an element differed by 0.01 e in the median, and by about 0.3 e at most, in perchlorates, where our DFT code's match a calculation with all the electrons."}, "notes": ["Sites are numbered by element in the order of the structure's list, and are given only where an element's atoms differ by 0.05 e or more.", "A Bader charge is not an oxidation state: in a salt it's usually smaller, and in an alloy it also counts how the atoms share the space.", "Our own script averages the atoms' charges, and gives any maximum of the density on a bond between two like atoms of a non-metal or metalloid to those atoms.", "Electrons between the atoms, as in an electride, count as an atom's unless the density has a maximum there.", "The values leave out spin–orbit coupling."], "structure": {"cell": {"a": 4.425, "c": 10.093}, "sites": [["Sr", "2g", 0, 0.5, 0.2445], ["Pd", "1a", 0, 0, 0], ["Pt", "1b", 0.5, 0.5, 0], ["Pt", "2g", 0, 0.5, 0.6288], ["Al", "1c", 0.5, 0.5, 0.5], ["Al", "1d", 0, 0, 0.5], ["Al", "2g", 0, 0.5, 0.8806]], "relaxed_in": "r²SCAN", "starting_structure": "a calculated one from the Alexandria database"}, "values": {"mean_charges_e": {"Sr": 1.41, "Pd": -1.44, "Pt": -2.79, "Al": 1.75}, "charges_of_unlike_sites_e": {"Pt1": -2.22, "Pt2": -3.07}, "mean_basin_volumes_Å3": {"Sr": 17.7, "Pd": 25.0, "Pt": 34.7, "Al": 8.3}}, "ground_state": {"method": "r²SCAN", "program": "our DFT code", "energy_above_hull_meV_per_atom": 0, "magnetic_order": "none"}, "run_times": {"this_property": ["Our DFT code, r²SCAN single point with Bader charges (10 atoms, 432 k-points): 46 s on 4 vCPUs (AMD EPYC)."]}}